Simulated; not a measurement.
{"formula": "Tl3TaSe4", "space_group": "I-43m", "property": "Pockels effect", "method": {"name": "r²SCAN perturbation theory for χ⁽²⁾, the Raman tensors and the Born charges, and r²SCAN+rVV10 finite displacements for the vibrations at Γ, in a clamped cell at 0 K and at low optical frequency", "program": "The DFT code, with our own scripts for combining those by Veithen, Gonze and Ghosez's formula", "known_error": "In our tests on ten bulk crystals with gaps over 1.5 eV in r²SCAN, a main entry was typically 16% from the measured one and 0.6 to 1.3 times it, but three or four times off against films of AlN and GaN, and other entries were rougher."}, "notes": ["r is in Voigt's notation, with x, y and z along a, b and c. Symmetry gives the entries that aren't listed, and all change sign in the inverted crystal.", "Each largest value is over all polarisations of the light and directions of the field. The field's sense, which isn't given, is the one that makes r positive, and its parts' signs follow that.", "A field E changes the refractive index n by −n³rE/2.", "A direction in square brackets is a lattice vector's.", "The tests that give the known error had no compound of Tl.", "The values leave out spin–orbit coupling.", "The remaining notes are on the crystal's structure and ground state.", "The gap in r²SCAN+rVV10 is typically 20 to 30% too narrow, by our tests.", "With spin–orbit coupling a gap in r²SCAN+rVV10 is usually too narrow, so it needn't be nearer the real one than the gap without."], "structure": {"cell": {"a": 7.873}, "sites": [["Tl", "6b", 0, 0.5, 0.5], ["Ta", "2a", 0, 0, 0], ["Se", "8c", 0.176, 0.176, 0.176]], "relaxed_in": "r²SCAN+rVV10", "starting_structure": "a calculated one from the Materials Project"}, "values": {"largest_r_pm_per_V": 0.4, "largest_n3r_pm_per_V": 7.74, "largest_n3r_over_the_permittivity_along_the_field_pm_per_V": 0.44, "of_the_largest_r": {"light_polarised": "along [111]", "field": "along [111]", "electrons_part_pm_per_V": 1.16, "ions_part_pm_per_V": -0.76, "clamped_permittivity_along_the_field": 17.6, "vibrations_that_give_most": [{"frequency_cm-1": 31, "part_pm_per_V": -0.74, "kinetic_energy": "86% on Tl"}, {"frequency_cm-1": 60, "part_pm_per_V": -0.45, "kinetic_energy": "56% on Tl, 24% on Se and 19% on Ta"}, {"frequency_cm-1": 275, "part_pm_per_V": 0.34, "kinetic_energy": "57% on Se and 43% on Ta"}]}, "r_pm_per_V": {"r41": -0.34}, "electrons_parts_pm_per_V": {"r41": -1.0}, "ions_parts_pm_per_V": {"r41": 0.66}, "refractive_index": 2.69}, "ground_state": {"method": "r²SCAN+rVV10", "program": "dft", "energy_above_hull_meV_per_atom": 0, "magnetic_order": "none"}, "notes_on_the_results": {"notes": ["The electrons' response keeps r²SCAN's own gap, which is about 2.5 eV on its k-mesh, though a mesh can miss the band edges. The cell is clamped, as above its acoustic resonances, so the part that a piezoelectric strain adds is left out.", "An assumed error of 0.06 eV/Å² in the force constants could change the largest r by about 0.08 pm/V.", "The product n³r is largest for about the same light and field as r.", "The ratio of n³r to the clamped permittivity along the field is largest for about the same light and field as r."]}, "run_times": {"this_property": ["r²SCAN DFPT Raman tensors and χ⁽²⁾ with their ground state (8 atoms, 4×4×4 k-mesh, 6×6×6 k-mesh for the density and further k-points of its own for the field's response): 52 s on 16 vCPUs (Intel Xeon).", "r²SCAN+rVV10 finite-difference Γ-point phonons with their ground state (8 atoms, 4×4×4 k-mesh): 21 s on 16 vCPUs (AMD EPYC).", "r²SCAN DFPT permittivity and Born charges with their ground state (8 atoms, 4×4×4 k-mesh, further k-points of its own for the field's response): 55 s on 4 vCPUs (AMD EPYC).", "Together these used 23 vCPU-minutes."]}}